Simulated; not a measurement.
{"formula": "Na2Sc2PaSe6", "space_group": "C2/m", "property": "refractive index and optical absorption", "method": {"name": "r²SCAN+rVV10 by independent particles, moved to HSE06's gap, without excitons, local fields, phonons or spin–orbit coupling", "program": "dft", "known_error": "We have no test on magnets, and in our tests on 54 other crystals with direct gaps over 1.2 eV, it missed the refractive index measured below the gap by 3% on average."}, "notes": ["Spin–orbit coupling, which is left out, splits a partly filled f shell, and may change the gap and this spectrum markedly.", "The onsets share the error of HSE06's gap. We have no test on such magnets, and in our tests on four magnetic dioxides of actinides HSE06 missed the measured gap by 0.3 eV on average.", "Coordinates of k are in the reciprocal axes of the conventional cell.", "The remaining notes are on the crystal's structure and ground state.", "Few compounds of Pa have been made, so a missing competing phase is likelier than usual.", "A partly filled 5f shell has several states in r²SCAN, and a calculation can end in one that is up to 0.1 eV per atom above the lowest, with another gap and another ranking of the magnetic orders.", "r²SCAN puts the filled 5f levels of protactinium too high and the empty ones too low, so the real gap may be much wider than r²SCAN's.", "The ground state's two gaps alone don't show whether spin–orbit coupling has inverted the bands.", "With spin–orbit coupling a gap in r²SCAN+rVV10 is usually too narrow, unless the bands are inverted, so it needn't be nearer the real one than the gap without.", "r²SCAN+rVV10 can choose the wrong magnetic order, or give one to a crystal that really has none."], "caution": "Some of these results are doubtful; see the notes after them.", "values": {"refractive_index_at_long_wavelengths": 2.4, "electronic_permittivity": 5.76, "refractive_index_at_589_nm": 2.43, "refractive_index_at_589_nm_by_polarisation": {"perpendicular to the ab plane": 2.28, "along b": 2.49, "along a": 2.54}, "birefringence_at_long_wavelengths": 0.254, "birefringence_at_589_nm": 0.253, "abbe_number": null, "onset_of_direct_absorption_at_1_per_μm_eV": 1.77, "onset_above_band_gap_eV": 0.04, "onset_of_direct_absorption_at_10_per_μm_eV": 3.98, "direct_absorption_at_589_nm_per_μm": 8.2, "efficiency_of_an_ideal_solar_cell_0.5_μm_thick_by_direct_absorption_percent": 23.3}, "structure": {"cell": {"a": 6.873, "b": 11.987, "c": 7.243, "beta": 108.29}, "sites": [["Na", "4g", 0, 0.1639, 0], ["Sc", "4h", 0, 0.3332, 0.5], ["Pa", "2c", 0, 0, 0.5], ["Se", "4i", 0.2734, 0, 0.2752], ["Se", "8j", 0.2457, 0.1733, 0.724]], "relaxed_in": "r²SCAN+rVV10", "starting_structure": "a calculated one from the Alexandria database"}, "ground_state": {"method": "r²SCAN+rVV10", "program": "dft", "energy_above_hull_meV_per_atom": 30, "magnetic_order": "ferromagnetic", "kind_of_order_is_decided_in_this_method": false}, "notes_on_the_results": {"notes": ["Every transition is moved up by 1.37 eV, which makes the least direct gap 1.74 eV, as in HSE06. The band gap in HSE06 is 1.72 eV, and without phonons nothing is absorbed between the two.", "The transition across r²SCAN+rVV10's least direct gap, at the zone-boundary point k = (0, 1, 0), is weak: its Kane energy 2|p|²/m is 0.03 eV, as a mean over polarisations. The first transition at that point whose mean Kane energy is 1 eV or more lies 2.42 eV higher.", "Some polarisation reaches 1 per μm at 1.75 eV, and at 1.91 eV all of them do, a spread of 0.15 eV. The first polarisation lies at 10° from a and the last perpendicular to the ab plane, 79° apart.", "Up to 9 eV, the mean ε₂, smoothed by 0.1 eV, has peaks of 1.4 at 2.1 eV, 10 at 4.4 eV and 8.0 at 6.6 eV.", "Light of 589 nm lies above the direct gap, so the index there is the real part of a complex one, which we haven't tested and which can change fast with the wavelength. The mean index doesn't rise from 656 nm to 486, where it is 2.64 and 2.47, so it has no Abbe number.", "Sunlight (AM1.5G) offers 21.8 mA/cm² above the band gap of 1.72 eV, of which a film 500 nm thick on a mirror, with no reflection at its front, absorbs 17.8. With only the radiative loss of a perfect absorber with that gap, a film's efficiency would be 23.3%. That is as uncertain as the absorption near the edge.", "The shift exceeds the gap that it corrects, so the strength of the absorption near the edge is uncertain. Where that absorption is strong, the index is uncertain too, even at long wavelengths. In a magnet one shift for all transitions is crude, and those within an ion's own shell, which colour many such crystals, are missing. With Pa, spin–orbit coupling could lower the edge by anything from almost nothing to about 1.2 eV, and no value from this spectrum is corrected for that. If p, d or f levels of Pa form a band edge, spin–orbit coupling mixes them, which can brighten a weak or forbidden transition, though not one that parity forbids, and can shrink the spread between polarisations. r²SCAN+rVV10 misplaces the f levels of Pa, so the transitions from or to them are unreliable.", "The remaining notes are on the crystal's structure and ground state.", "The ground state's moments on protactinium are the spins alone, without the orbital moments that spin–orbit coupling brings. The real moments on protactinium, and their order, may be quite different, or they may vanish.", "The magnetic order is undecided, since the lowest states are too close to rank with confidence."]}, "run_times": {"this_property": ["HSE06 single point with band energies, 2 runs (11 atoms, 3×3×3 k-mesh, bands at 5 k-points, spin-polarised): 4.4 to 6.6 min each on 16 vCPUs (Intel Xeon).", "PBEsol+U single point, 2 runs (11 atoms, 12 k-points, spin-polarised): 8 to 96 s each on 4 vCPUs (AMD EPYC).", "PBEsol+U search for the lowest filling of the orbitals (11 atoms, 12 k-points, spin-polarised, light settings): 69 s on 4 vCPUs (Intel Xeon).", "r²SCAN+rVV10 single point with independent-particle optics, 2 runs (11 atoms, 160 k-points, spin-polarised): 79 s (1 k-point for the optics, 37 empty bands) and 14 min (74 empty bands, k·p interpolation between the k-points) on 16 vCPUs (Intel Xeon).", "Together these used 7.1 vCPU-hours."]}}